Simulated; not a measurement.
{"formula": "K2AtBr5", "space_group": "P-1", "property": "spin–orbit splittings at the band edges", "method": {"name": "r²SCAN with spin–orbit coupling", "program": "dft", "known_error": "In our tests on 11 semiconductors with no atom heavier than tellurium, r²SCAN's split-off energies were typically 5% under the measured ones (in Carrier and Wei, arXiv:cond-mat/0403409), while its gaps are usually too narrow, and its spin splittings have had only one test against measurement (Sakano et al., arXiv:1205.3005)."}, "notes": ["The bands, and so the gap, were made self-consistent with spin–orbit coupling, with no atom moved.", "The crystal has an inversion, which with time reversal keeps every level twofold, so no band's spins are split.", "Coordinates of k are in the reciprocal axes of the conventional cell.", "The remaining notes are on the crystal's structure and ground state.", "Nearly all the compounds of At from which the hull is built are copies of like elements' compounds, so a missing competing phase is likelier than usual.", "Spin–orbit coupling, left out unless a result names it, is strong in At. In our r²SCAN tests it raised four astatides' formation energies by 0.2 eV per At atom, lowered KAtF₄'s by as much, and narrowed the astatides' gaps by up to 0.9 eV.", "The gap of a halide in r²SCAN+rVV10 is typically 25 to 35% too narrow, by our tests.", "With spin–orbit coupling a gap in r²SCAN+rVV10 is usually too narrow, so it needn't be nearer the real one than the gap without."], "structure": {"cell": {"a": 6.144, "b": 6.3, "c": 8.887, "alpha": 110.25, "beta": 98.17, "gamma": 106.51}, "sites": [["K", "2i", 0.3671, 0.6461, 0.2648], ["At", "1a", 0, 0, 0], ["Br", "1g", 0, 0.5, 0.5], ["Br", "2i", 0.1485, 0.3144, 0.8487], ["Br", "2i", 0.4301, 0.7679, 0.6713]], "relaxed_in": "r²SCAN+rVV10", "starting_structure": "a guess, made by putting other elements into another crystal's structure, with its cell estimated from like compounds, by learned potentials and a fit to DFT's volumes"}, "values": {"r²SCAN_gap_without_the_coupling_eV": 1.83, "r²SCAN_gap_with_the_coupling_eV": 1.34, "valence_top_at": "near k = (0.25, −0.47, 0.51)", "conduction_bottom_at": "near k = (0.29, 0.02, −0.09)", "valence_spin_splitting_meV": 0, "valence_spin_splitting_coefficient_α_eV_Å": 0, "conduction_spin_splitting_meV": 0, "conduction_spin_splitting_coefficient_α_eV_Å": 0}, "ground_state": {"method": "r²SCAN+rVV10", "program": "dft", "energy_above_hull_meV_per_atom": 79, "magnetic_order": "none"}, "notes_on_the_results": {"notes": ["Without the coupling, neither edge is a threefold level that lies clear of the other bands, so no split-off energy is given."]}, "run_times": {"this_property": ["r²SCAN single point (8 atoms, 40 k-points): 14 s on 4 vCPUs (Intel Xeon).", "r²SCAN single point (8 atoms, 144 k-points): 40 s on 16 vCPUs (Intel Xeon).", "r²SCAN single point with band energies, 2 runs (8 atoms, 40 k-points): 11 s (bands at 146 k-points) and 12 s (bands at 89 k-points) on 16 vCPUs (Intel Xeon).", "r²SCAN single point with band energies, 2 runs (8 atoms, 40 k-points): 20 s (bands at 30 k-points) and 20 s (bands at 15 k-points) on 4 vCPUs (Intel Xeon).", "r²SCAN+SOC single point with band energies (8 atoms, 40 k-points, with a search for the band edges over many further k-points): 14 min on 16 vCPUs (Intel Xeon).", "Together these used 4.0 vCPU-hours."]}}